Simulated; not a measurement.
{"formula": "Nd3NiGaSe7", "space_group": "P6_3", "property": "orbital make-up of the electronic states", "method": {"name": "r²SCAN, with Löwdin's projections of the states", "program": "our DFT code", "known_error": "In our tests on 61 crystals, our DFT code and VASP agreed within 0.05 eV on a centre and 1 point on a share nine times in ten, but another choice of orbitals often changes a share by 10 to 60% of itself, and typically moves a centre by 0.1 eV, or by 0.3 for an early metal's d and 0.7 for a metal's p."}, "notes": ["Our DFT code projects the states on free atoms' orbitals, made orthogonal by Löwdin's method, and our own script averages over energy, so counts and shares are approximate.", "A shell's centre is the mean energy of the middle 80% of its filled states, over all its element's atoms, and its marks are the means around their 10% and 90% points. Its count includes its share of the bonds, so a formally empty shell has one too.", "Energies are from the valence-band top, and states are counted down to −12 eV, or −17 for Nd 5d, Ga 4s, Ga 4p and Se 4p. A shell may have gaps between its marks, so its centre is a mean and needn't be a level. Weight in a distant band can pull a mark far out, and the centre too.", "The shares of the highest filled and the lowest empty state are means over any states that are degenerate with them. Those within 0.3 eV can differ, since a flatter band nearby can outweigh that state.", "The rest of the states lies in shells that aren't named, such as most elements' outer s, or in no orbital, as between the atoms. Most metals' empty p shells aren't projected on, so their neighbours' counts and shares take in part of that weight.", "The d shell of Nd is wide enough to take in part of the neighbours' states, so its weight in the filled states can be too high.", "These states are calculated without spin–orbit coupling, which would split Se 4p.", "The remaining notes are on the crystal's structure and ground state.", "Nd is calculated as trivalent, with its 4f electrons held in the core, so their moment and levels are left out. Its PAW file is pslibrary's, regenerated with an added f projector that was set by agreement with VASP.", "r²SCAN can choose the wrong magnetic order, or give one to a crystal that really has none."], "caution": "The crystal's structure or ground state is in some doubt; see the notes after the results.", "structure": {"cell": {"a": 10.238, "c": 6.559}, "sites": [["Nd", "6c", 0.1628, 0.3763, 0], ["Ni", "2a", 0, 0, 0.1744], ["Ga", "2b", "1/3", "2/3", 0.5797], ["Se", "2b", "1/3", "2/3", 0.2163], ["Se", "6c", 0.086, 0.5611, 0.7246], ["Se", "6c", 0.1018, 0.23, 0.4101]], "relaxed_in": "r²SCAN", "starting_structure": "a calculated one from the Materials Project"}, "values": {"filled_shells": {"Nd 5d": {"electrons_per_atom": 1.8, "centre_eV": null, "lower_mark_eV": null, "upper_mark_eV": -1.0}, "Ni 3d": {"electrons_per_atom": 8.5, "centre_eV": -2.24, "lower_mark_eV": -4.0, "upper_mark_eV": -1.0}, "Ga 4s": {"electrons_per_atom": 1.0, "centre_eV": -7.33, "lower_mark_eV": -13.0, "upper_mark_eV": -4.4}, "Ga 4p": {"electrons_per_atom": 1.7, "centre_eV": null, "lower_mark_eV": null, "upper_mark_eV": -1.6}, "Se 4p": {"electrons_per_atom": 4.6, "centre_eV": -2.26, "lower_mark_eV": -4.2, "upper_mark_eV": -0.7}}, "shares_within_0.3_eV_of_the_valence_band_top_percent": {"Se 4p": 79, "Ni 3d": 13, "Nd 5d": 5, "the rest": 3}, "shares_within_0.3_eV_of_the_conduction_band_bottom_percent": {"Ni 3d": 61, "Se 4p": 24, "Nd 5d": 10, "the rest": 4}, "shares_of_the_highest_filled_state_percent": {"Se 4p": 83, "Ni 3d": 10, "Nd 5d": 4, "the rest": 2}, "shares_of_the_lowest_empty_state_percent": {"Ni 3d": 62, "Se 4p": 20, "Nd 5d": 11, "Ga 4p": 1, "the rest": 6}}, "ground_state": {"method": "r²SCAN", "program": "our DFT code", "energy_above_hull_meV_per_atom": 0, "magnetic_order_without_4f_moments": "antiferromagnetic"}, "notes_on_the_results": {"notes": ["Part of Nd 5d lies far down, among the s bands, which pull its lower mark down to −10.6 eV, and can pull its centre too, which comes out at −3.12 eV, so neither is given as a value.", "Part of Ga 4p lies far down, among the s bands, which pull its lower mark down to −12.3 eV, and can pull its centre too, which comes out at −5.72 eV, so neither is given as a value.", "The remaining notes are on the crystal's structure and ground state.", "Without a U, the gap in r²SCAN of a compound with moments on an open d shell can be several times too narrow."]}, "run_times": {"this_property": ["Our DFT code, r²SCAN single point with density of states (48 atoms, 36 k-points, 216-point k-mesh for the density of states, spin-polarised): 49 min on 16 vCPUs (AMD EPYC)."]}}